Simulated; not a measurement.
{"formula": "FeI2", "space_group": "P-3m1", "property": "relaxed structure and ground state", "method": {"name": "optB88-vdW", "program": "VASP 6.6.1", "in_general": "The crystal is relaxed with density functional theory in VASP, a plane-wave PAW code, using optB88-vdW, a nonlocal van der Waals functional, with spin. DFT starts from a learned potential's guess (PET-MAD or PET-OMat) where that lies near the starting structure, and from the starting structure too where the guess goes far. A few collinear magnetic orders are tried wherever a moment survives, and the relaxation keeps the starting symmetry unless such an order lowers it. All this is at 0 K, for perfectly ordered crystals, without zero-point energy, spin–orbit coupling or a Hubbard U. VASP gives the energies, forces and stresses, and our own optimiser moves the atoms and the cell, with the stress corrected for the finite cutoff.", "caveats": ["This functional's exchange is a GGA's, which makes a magnetic insulator's gap far too narrow, or closes it. In our test rev-vdW-DF2 gave NiCl₂ 1.0 eV, where HSE06 gave 4.2.", "The ground state's runs didn't search the filling of the open d or f shell, so a state of lower energy, perhaps with a gap, may have been missed."]}, "notes": ["This functional's exchange is a GGA's, which makes a magnetic insulator's gap far too narrow, or closes it. In our test rev-vdW-DF2 gave NiCl₂ 1.0 eV, where HSE06 gave 4.2."], "structure": {"cell": {"a": 4.007, "c": 6.686}, "sites": [["Fe", "1a", 0, 0, 0], ["I", "2d", "1/3", "2/3", 0.2427]], "relaxed_in": "optB88-vdW", "starting_structure": "a calculated one from the Materials Project", "before_relaxation": {"space_group": "P-3m1", "cell": {"a": 4.038, "c": 7.041}, "sites": [["Fe", "1a", 0, 0, 0], ["I", "2d", "1/3", "2/3", 0.2272]]}}, "values": {"volume_Å3_per_atom": 30.98, "density_g_per_cm3": 5.53, "formation_energy_eV_per_atom": -0.106, "band_gap_eV": 0.0, "magnetic_order": "antiferromagnetic", "net_spin_moment_μB_per_formula_unit": 0.0, "largest_atomic_spin_moment_μB": 3.41}, "measured": ["Measured at an unlisted temperature: a = 4.040 Å and c = 6.750 Å (Wyckoff, Crystal Structures, volume 1, 1963; COD 9009103). The relaxed volume is 2.6% smaller. Only the cell is compared, since that entry's coordinates are uncertain."], "notes_on_the_results": {"notes": ["Relaxed FeI₂: space group P-3m1, 3 atoms in the primitive cell, 30.98 Å³ per atom, 5.53 g/cm³", "Neighbours: Fe has 6 I at 2.83 Å [FeI₆ octahedron]. I has 3 Fe at 2.83 Å.", "The strongest bonds, judged by their lengths, form layers, and the shortest contact between those is I–I at 4.15 Å.", "Formation energy: −0.106 eV per atom, from ferromagnetic bcc Fe (space group Im-3m) and solid I₂ (space group Cmce).", "Magnetism: antiferromagnetic, with no net moment. Spins are parallel out to 4.01 Å, and opposed in all of the Fe–Fe pairs at 6.69 Å and in none at 6.94 Å. The spins form alternating (001) layers, 6.7 Å apart. The moments within atomic spheres, whose radii are about 0.4 of each atom's shortest bond and so grow with it, are Fe ±3.41, I ±0.16 μB.", "This is the lowest state found from 11 collinear starts. On the structure relaxed from parallel spins, rougher runs with fewer k-points give the states these energies in meV per Fe, by the share of Fe–Fe pairs that are opposed: this order (none at 4.01 Å, all at 6.75 Å and none at 6.94 Å), −12.3; parallel, 0; 2/3 at 4.01 Å, none at 6.75 Å and 2/3 at 6.94 Å, +12.4; 2/3 at 4.01 Å, all at 6.75 Å and 2/3 at 6.94 Å, +15.3. With each relaxed and with the full k-points, this state lies 13.0 meV per Fe below parallel spins. The list leaves out further states, from +34 up.", "The Fe ions lie on a symmetry axis with their d level partly filled. Uniform strains that split it led to no clearly lower state, but no run started from a Jahn–Teller distortion that alternates from ion to ion. So optB88-vdW could have missed a gap that needs such a distortion, or an order of the orbitals or charges.", "Band gap (optB88-vdW): none, so it is a metal. The density of states at the Fermi level, averaged over about 0.1 eV, is 0.99 per eV per atom."]}, "run_times": {"this_calculation": ["VASP, optB88-vdW single point, 17 runs (light settings): from 17 s (3 atoms, 75 k-points, spin-polarised) to 5.8 min (6 atoms, 72 k-points, spin-polarised) on 16 vCPUs, summing to 34 min.", "The learned potential PET-OMat, finite-difference Hessian to precondition DFT's relaxation, 9 runs: from 7 s to 11 s (both of those: 3 atoms) on 4 vCPUs (AMD EPYC), summing to 90 s.", "VASP, optB88-vdW relaxation, 9 runs: from 68 s (3 atoms, 144 k-points, 3 steps) to 29 min (6 atoms, 768 k-points, spin-polarised, 4 steps) on 16 vCPUs, summing to 79 min.", "VASP, optB88-vdW single point with band energies (6 atoms, 768 k-points, bands at 95 k-points, spin-polarised): 4.8 min on 16 vCPUs (AMD EPYC).", "Together these used 31 vCPU-hours."]}}